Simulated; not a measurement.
{"formula": "ZrIrBi", "space_group": "F-43m", "property": "Bader charges", "method": {"name": "r²SCAN, with Bader's analysis of the density", "program": "our DFT code", "known_error": "In our tests on over 100 crystals, our DFT code's and VASP's mean charges of an element differed by 0.01 e in the median, and by about 0.3 e at most, in perchlorates, where our DFT code's match a calculation with all the electrons."}, "notes": ["A Bader charge is not an oxidation state: in a salt it's usually smaller, and in an alloy it also counts how the atoms share the space.", "Our own script averages the atoms' charges, and gives any maximum of the density on a bond between two like atoms of a non-metal or metalloid to those atoms.", "The values leave out spin–orbit coupling.", "The remaining notes are on the crystal's structure and ground state.", "Without spin–orbit coupling, the gap in r²SCAN of a compound of Pb, Bi or Po can be far wider than the real one, as it is in PbTe and Bi₂Te₃.", "With spin–orbit coupling a gap in r²SCAN is usually too narrow, so it needn't be nearer the real one than the gap without."], "values": {"mean_charges_e": {"Zr": 1.68, "Ir": -1.67, "Bi": -0.01}, "mean_basin_volumes_Å3": {"Zr": 15.1, "Ir": 25.9, "Bi": 25.9}}, "structure": {"cell": {"a": 6.443}, "sites": [["Zr", "4a", 0, 0, 0], ["Ir", "4c", 0.25, 0.25, 0.25], ["Bi", "4b", 0.5, 0.5, 0.5]], "relaxed_in": "r²SCAN", "starting_structure": "a calculated one, made by putting other elements into a structure from the Materials Project or the Crystallography Open Database and relaxing it with the learned potential PET-OMat"}, "ground_state": {"method": "r²SCAN", "program": "our DFT code", "energy_above_hull_meV_per_atom": 0, "magnetic_order": "none"}, "run_times": {"this_property": ["Our DFT code, r²SCAN single point with Bader charges (3 atoms, 8×8×8 k-mesh): 5 s on 4 vCPUs (AMD EPYC)."]}}